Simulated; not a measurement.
{"formula": "Ba2MnGe2O7", "space_group": "P-42_1m", "property": "refractive index and optical absorption", "method": {"name": "r²SCAN+U by independent particles, moved to HSE06's gap, without excitons, local fields, phonons or spin–orbit coupling", "program": "dft", "known_error": "We have no test on magnets, and in our tests on 54 other crystals with direct gaps over 1.2 eV, it missed the refractive index measured below the gap by 3% on average."}, "notes": ["In a magnet one shift for all transitions is crude, and those within an ion's own shell, which colour many such crystals, are missing.", "The onsets share the error of HSE06's gap. In our tests on eight chalcogenides of divalent manganese, HSE06 missed the measured gap by 0.3 eV on average, and was about 1 eV too narrow in the one oxide.", "The remaining notes are on the crystal's structure and ground state.", "In our tests on oxides of divalent Mn or Ni, the gap in r²SCAN with a U was mostly too narrow, by up to 1.8 eV.", "r²SCAN+U can choose the wrong magnetic order, or give one to a crystal that really has none."], "values": {"refractive_index_at_long_wavelengths": 1.75, "electronic_permittivity": 3.05, "refractive_index_at_589_nm": 1.77, "refractive_index_at_589_nm_by_polarisation": {"across c": 1.76, "along c": 1.79}, "birefringence_at_long_wavelengths": 0.022, "birefringence_at_589_nm": 0.022, "abbe_number": 42, "onset_of_direct_absorption_at_1_per_μm_eV": 4.16, "onset_above_band_gap_eV": 0.59, "onset_of_direct_absorption_at_10_per_μm_eV": 6.04, "direct_absorption_at_589_nm_per_μm": 0, "efficiency_of_an_ideal_solar_cell_0.5_μm_thick_by_direct_absorption_percent": 0.2}, "structure": {"cell": {"a": 8.522, "c": 5.531}, "sites": [["Ba", "4e", 0.1656, 0.6656, 0.4922], ["Mn", "2a", 0, 0, 0], ["Ge", "4e", 0.361, 0.861, 0.0448], ["O", "2c", 0, 0.5, 0.8372], ["O", "4e", 0.3618, 0.8618, 0.7329], ["O", "8f", 0.0784, 0.1891, 0.8062]], "relaxed_in": "r²SCAN+U (U = 1.7 eV on Mn)", "starting_structure": "a calculated one from the Materials Project"}, "ground_state": {"method": "r²SCAN+U", "program": "dft", "energy_above_hull_meV_per_atom": 0, "magnetic_order": "antiferromagnetic"}, "notes_on_the_results": {"notes": ["Every transition is moved up by 0.96 eV, which makes the least direct gap 3.61 eV, as in HSE06. The band gap in HSE06 is 3.57 eV, and without phonons nothing is absorbed between the two.", "The transition across r²SCAN+U's least direct gap, at Γ, is weak: its Kane energy 2|p|²/m is 0.13 eV, as a mean over polarisations (0.00 across c and 0.40 along c). The first transition at that point whose mean Kane energy is 1 eV or more lies 1.80 eV higher.", "Direct absorption that is under 1 per μm, but can still matter in a thick piece, begins at the least direct gap of 3.61 eV.", "Some polarisation reaches 1 per μm at 4.14 eV, and at 5.49 eV all of them do, a spread of 1.35 eV. By axis, it is first reached at 4.14 eV across c and 5.49 eV along c.", "Up to 11 eV, the mean ε₂, smoothed by 0.1 eV, has a peak of 3.5 at 8.4 eV."]}, "run_times": {"this_property": ["HSE06 single point (24 atoms, 16 k-points, spin-polarised): 40 s on 16 vCPUs (AMD EPYC).", "r²SCAN+U single point with independent-particle optics (24 atoms, 90 k-points, 45-point k-mesh for the optics, 217 bands, k·p interpolation between the k-points, spin-polarised): 71 s on 16 vCPUs (AMD EPYC).", "r²SCAN+U single point with independent-particle optics (24 atoms, 90 k-points, 1 k-point for the optics, 71 empty bands, spin-polarised): 60 s on 16 vCPUs (AMD EPYC).", "Together these used 46 vCPU-minutes."]}}